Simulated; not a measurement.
{"formula": "AlGePo", "space_group": "R-3m", "property": "effective masses", "method": {"name": "r²SCAN+rVV10 without spin–orbit coupling or phonons, as the bare bands' conductivity masses, averaged over each edge's carriers at 300 K", "program": "The DFT code and BoltzTraP2 26.3.1"}, "notes": ["A carrier's mass is the harmonic mean over directions.", "The distance to the next band is the least at one k-point, among the states within 0.1 eV of the edge.", "Spin–orbit coupling on its heavy atoms can change the masses markedly.", "Coordinates of k are in the reciprocal axes of the conventional cell.", "The remaining notes are on the crystal's structure and ground state.", "Nearly all the compounds of Po from which the hull is built are copies of like elements' compounds, so a missing competing phase is likelier than usual.", "Without spin–orbit coupling, the gap in r²SCAN+rVV10 of a compound of Pb, Bi or Po can be far wider than the real one, as it is in PbTe and Bi₂Te₃.", "With spin–orbit coupling a gap in r²SCAN+rVV10 is usually too narrow, so it needn't be nearer the real one than the gap without."], "caution": "Some of these results are doubtful; see the notes after them.", "values": {"electron_mass_mₑ": 0.068, "electron_masses_by_direction_mₑ": {"in the ab plane": 0.055, "along c": 0.13}, "electron_density_of_states_mass_mₑ": 0.064, "effective_density_of_conduction_states_at_300_K_per_cm3": 4.1e+17, "conduction_bottom_at": "zone-boundary point k = (0, 0, 1.5)", "distance_to_the_next_conduction_band_eV": 0.93, "hole_mass_mₑ": 0.22, "hole_masses_by_direction_mₑ": {"in the ab plane": 0.84, "along c": 0.09}, "hole_density_of_states_mass_mₑ": 0.38, "effective_density_of_valence_states_at_300_K_per_cm3": 5.8e+18, "valence_top_at": "zone-boundary point k = (0, 0, 1.5)", "distance_to_the_next_valence_band_eV": 0.59}, "structure": {"cell": {"a": 4.13, "c": 36.043}, "sites": [["Al", "6c", 0, 0, 0.2458], ["Ge", "6c", 0, 0, 0.1777], ["Po", "6c", 0, 0, 0.3831]], "relaxed_in": "r²SCAN+rVV10", "starting_structure": "a calculated one, made by putting other elements into a structure from the Materials Project or the Crystallography Open Database, with its cell estimated from like compounds, by learned potentials and a fit to DFT's volumes"}, "ground_state": {"method": "r²SCAN+rVV10", "program": "dft", "energy_above_hull_meV_per_atom": 0, "magnetic_order": "none"}, "notes_on_the_results": {"notes": ["Spin–orbit coupling may invert these bands, which would make these masses false."], "on_the_method": {"known_error": "Spin–orbit coupling takes much of this crystal's gap, so these masses can be far off, which our tests don't cover."}}, "run_times": {"this_property": ["r²SCAN+rVV10 single point with band energies, 3 runs (6 atoms, 128 k-points): from 20 s (bands at 98 k-points) to 30 s (bands at 48 k-points) on 4 vCPUs (Intel Xeon), summing to 72 s.", "r²SCAN+rVV10 single point with band energies, 3 runs (6 atoms, 128 k-points): from 9 s (bands at 175 k-points) to 10 s (bands at 320 k-points) on 16 vCPUs (AMD EPYC), summing to 28 s.", "BoltzTraP2, band interpolation and Boltzmann transport (6 atoms, 2 bands, 358 irreducible k-points): 16 s on 4 vCPUs (Intel Xeon).", "Together these used 13 vCPU-minutes."]}}